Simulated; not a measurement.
{"formula": "RbLiPbO2", "space_group": "C2/m", "property": "band gap", "method": {"name": "HSE06, without phonons or spin–orbit coupling, but for the values that name the coupling", "program": "dft", "known_error": "In our tests on 150 semiconductors to which it gave 1 to 4 eV, HSE06 missed the measured gap by 0.3 eV on average, and was up to about 1 eV too narrow in ionic ones."}, "notes": ["HSE06's band edges were sought on its k-mesh, at points where the ground state's bands lie at or near their edges, and where its own levels pointed to a narrower gap. So a place that symmetry doesn't fix is usually taken from those bands, and is only rough.", "The change that spin–orbit coupling makes to the gap is from HSE06 made self-consistent with it.", "Coordinates of k are in the reciprocal axes of the conventional cell."], "values": {"band_gap_eV": 3.36, "gap_type": "indirect", "valence_top_at": "near k = (1, 0.27, −0.5)", "conduction_bottom_at": "Γ", "least_direct_gap_eV": 3.59, "least_direct_gap_at": "near k = (0.97, 0, −0.24)", "band_gap_with_spin_orbit_eV": 3.34, "least_direct_gap_with_spin_orbit_eV": 3.56}, "structure": {"cell": {"a": 14.481, "b": 3.511, "c": 7.549, "beta": 95.33}, "sites": [["Rb", "4i", 0.1705, 0, 0.3035], ["Li", "4i", 0.2068, 0, 0.9267], ["Pb", "4i", 0.4258, 0, 0.2458], ["O", "4i", 0.1594, 0, 0.6733], ["O", "4i", 0.3359, 0, 0.0045]], "relaxed_in": "r²SCAN+rVV10", "starting_structure": "a calculated one from the Alexandria database"}, "ground_state": {"method": "r²SCAN+rVV10", "program": "dft", "energy_above_hull_meV_per_atom": 26, "band_gap_eV": 2.64, "band_gap_with_spin_orbit_eV": 2.62, "magnetic_order": "none"}, "run_times": {"this_property": ["HSE06 single point with band energies, 2 runs (10 atoms): 15 s (60 k-points, bands at 7 k-points) and 16 s (25 k-points, bands at 2 k-points) on 16 vCPUs.", "HSE06+SOC single point with band energies (10 atoms, 25 k-points, bands at 2 k-points): 39 s on 16 vCPUs (Intel Xeon).", "Together these used 19 vCPU-minutes."]}}